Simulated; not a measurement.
{"formula": "ZrTaNb4", "space_group": "C2/m", "property": "Bader charges", "method": {"name": "r²SCAN, with Bader's analysis of the density", "program": "our DFT code", "known_error": "In our tests on over 100 crystals, our DFT code's and VASP's mean charges of an element differed by 0.01 e in the median, and by about 0.3 e at most, in perchlorates, where our DFT code's match a calculation with all the electrons."}, "notes": ["Sites are numbered by element in the order of the structure's list, and are given only where an element's atoms differ by 0.05 e or more.", "A Bader charge is not an oxidation state: in a salt it's usually smaller, and in an alloy it also counts how the atoms share the space.", "Our own script averages the atoms' charges, and gives any maximum of the density on a bond between two like atoms of a non-metal or metalloid to those atoms.", "Electrons between the atoms, as in an electride, count as an atom's unless the density has a maximum there.", "The values leave out spin–orbit coupling."], "structure": {"cell": {"a": 10.607, "b": 3.332, "c": 6.738, "beta": 109.04}, "sites": [["Zr", "2a", 0, 0, 0], ["Ta", "2c", 0, 0, 0.5], ["Nb", "4i", 0.3261, 0, 0.6541], ["Nb", "4i", 0.3267, 0, 0.1711]], "relaxed_in": "r²SCAN", "starting_structure": "a calculated one from the Alexandria database"}, "values": {"mean_charges_e": {"Zr": 0.81, "Ta": -0.23, "Nb": -0.15}, "charges_of_unlike_sites_e": {"Nb1": -0.1, "Nb2": -0.19}, "mean_basin_volumes_Å3": {"Zr": 16.5, "Ta": 20.3, "Nb": 18.9}}, "ground_state": {"method": "r²SCAN", "program": "our DFT code", "energy_above_hull_meV_per_atom": 54, "magnetic_order": "none"}, "notes_on_the_results": {"notes": ["The remaining notes are on the crystal's structure and ground state.", "The crystal's relaxation began in space group P-1 with 6 atoms in the primitive cell, and ended within 0.03 Å of the higher symmetry of space group C2/m."]}, "run_times": {"this_property": ["Our DFT code, r²SCAN single point with Bader charges (6 atoms, 864 k-points): 18 s on 16 vCPUs (AMD EPYC)."]}}